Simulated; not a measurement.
{"formula": "PuZnPN", "space_group": "R-3m", "property": "optical response and colour of a metal", "method": {"name": "r²SCAN", "program": "dft", "known_error": "In our tests on 21 metals, its reflectance near 633 nm missed the measured one by 4 percentage points in the median, but by 19 to 28 in copper, TiN and AuAl₂, and in an earlier test by 38 in VN."}, "notes": ["The spectrum is that of independent particles, without local fields or spin–orbit coupling. The free electrons' damping isn't calculated, but taken as 0.1 eV. The transitions between bands are smeared by 0.1 eV, and their lifetimes, which would smooth peaks and dips, are left out.", "A reflectance is a flat surface's at normal incidence, and the colour is that of its mirror reflection in daylight. They and ε are means over polarisations. The film is free-standing and has that mean ε, and the sunlight is AM1.5G. The sphere is far smaller than the wavelength, and a value for a range is a mean over photon energy. The dip is the lowest clear local minimum from 390 to 750 nm, and its place is only rough.", "These are the figures of the magnetic order that is given, and can change much with that order. The plasma energy and colour can be far off if the moments are false. Correlation, which makes the electrons of a narrow f band heavier, is left out, so the real plasma energies are probably lower. r²SCAN misplaces the f levels of Pu, so the transitions from or to them are unreliable.", "The lowest plasmon is taken as the first energy at which ε₁ rises through zero with an ε₂ under 2, or under 5 if that zero is sharp. The strongest peak of energy loss can lie far higher. Over 8 eV ε₁ often grazes zero, so the plasmon can be many eV wide, and another zero could have counted. Its energy hasn't been tested against measurement.", "The remaining notes are on the crystal's structure and ground state.", "A partly filled 5f shell has several states in r²SCAN, and a calculation can end in one that is up to 0.1 eV per atom above the lowest, with another gap and another ranking of the magnetic orders. In our tests, r²SCAN's volumes for metals with moments on plutonium ran from 6% too small to 10% too large.", "The ground state's moments on plutonium are the spins alone, without the orbital moments that spin–orbit coupling brings. The real moments on plutonium, and their order, may be quite different, and in many such metals they vanish.", "DFT can miss strong correlation in the 5f bands of plutonium, so the real states at the Fermi level may be quite different.", "r²SCAN can give a metal moments that are too large, or that the real one lacks, and can choose the wrong order."], "structure": {"cell": {"a": 3.879, "c": 30.43}, "sites": [["Pu", "6c", 0, 0, 0.1209], ["Zn", "6c", 0, 0, 0.3038], ["P", "6c", 0, 0, 0.3871], ["N", "6c", 0, 0, 0.1952]], "relaxed_in": "r²SCAN", "starting_structure": "a calculated one from the Alexandria database"}, "values": {"unscreened_plasma_energy_of_free_electrons_eV": 1.44, "least_unscreened_plasma_energy_over_polarisations_eV": 0.98, "polarisation_of_plasmon_and_onset": "across c", "lowest_plasmon_eV": 16.37, "interband_onset_eV": null, "reflectance_percent": {"450 nm": 30, "550 nm": 29, "633 nm": 31, "650 nm": 32}, "permittivity_at_633_nm": {"ε1": 4.9, "ε2": 7.5}, "dip_in_reflectance": {"wavelength_nm": 580, "reflectance_percent": 27}, "interband_ε2": {"0.5 eV": 17, "0.75 eV": 19, "1 eV": 16, "1.25 eV": 13, "1.5 eV": 11, "2 eV": 6.9, "3 eV": 6.5, "5 eV": 12}, "colour_CIELAB": {"L*": 61, "a*": 0, "b*": -1, "C*": 1}, "sunlight_absorbed_by_an_opaque_piece_percent": 63, "daylight_through_a_10_nm_film_percent": 52, "width_of_hyperbolic_range_eV": 0.0, "absorption_of_a_small_sphere_in_water_um2_per_um3": {"400 to 700 nm": 10, "700 to 1350 nm": 7.3}, "mean_interband_ε2_from_800_to_2500_nm": 15}, "ground_state": {"method": "r²SCAN", "program": "dft", "energy_above_hull_meV_per_atom": 0, "magnetic_order": "ferromagnetic"}, "notes_on_the_results": {"notes": ["The free electrons' plasma energy is 1.44 eV (1.6 across c and 1.0 along c). The plasmon is given for light polarised across c, where the crystal conducts best. That polarisation's ε₁ first rises through zero at 0.38 eV, but with an ε₂ of 22 that is too damped to count as a plasmon. The lowest zero that is sharp, or has little loss, is the plasmon at 16.37 eV.", "Up to 8 eV, the mean ε₂ of the transitions between bands has a local peak of 12 at 5.0 eV. For light polarised across c, the ε₂ of the transitions between bands is already over 1 at 0.3 eV, the lowest energy that is looked at, so no onset is given. A clear window, in which it stays under 1 just above the plasmon, is looked for only where the plasmon lies under 5 eV.", "At 633 nm, depending on the polarisation, it reflects 27% across c and 37% along c, a contrast of 10 points.", "Between 0.5 and 5 eV, a small sphere of it in water absorbs with its most prominent peak at 1.96 eV, where its cross-section for each volume is 12 μm² per μm³ and ε is 4.9 + 10i. By 5 eV that cross-section has risen further, to 32. The sphere's plasmon needs ε₁ near −3.5 and a small ε₂.", "From 5.65 eV to 5.97 eV, ε₁ is negative for one polarisation and positive for another. But to count as hyperbolic it has to be larger in size than ε₂ in both, and no such range is 0.05 eV wide. Within that stretch it comes nearest at 5.87 eV, where ε is −0.90 + 9.9i across c and 1.4 + 14i along c."]}, "run_times": {"this_property": ["r²SCAN single point with independent-particle optics (8 atoms, 784 k-points, 64 empty bands, k·p interpolation between the k-points, spin-polarised): 6.8 min on 16 vCPUs (AMD EPYC)."]}}